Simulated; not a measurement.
{"layers_of": "P", "formula": "P", "series": "Only the coverage changes.", "face": "RuAl(110)", "about": "Part of a network of reactions for the thermal atomic layer deposition of RuAl on itself. The slab was cut from the crystal at rev-vdW-DF2's lattice (a = 2.993 Å), and is 6.3 Å thick, with its lowest 50% of atoms held and Al and Ru outermost. In rev-vdW-DF2 its surface energy is 42% above that of the lowest face that was tried, (100), at chemical potentials midway between those of the film's equilibria with its two neighbouring solids. In rev-vdW-DF2's tests of this slab with Cl, CO and an adatom, a finer k-mesh than the energies' moved an energy of adsorption by up to 0.007 eV (0.4%), a wider cell (where the site was the same) by 0.01 eV (0.6%), and more held layers by 0.05 eV (2.7%), where the percentages are of those energies' mean size. The clean slab has no moment in rev-vdW-DF2, but r²SCAN+rVV10 has a magnetic state that is 1 meV an atom lower, which isn't used.", "method": "Plane-wave PAW DFT in our DFT code. rev-vdW-DF2 made the structures and vibrations, from starts that learned potentials proposed, and r²SCAN+rVV10, optB88-vdW and RPBE are single points on those structures. optB88-vdW is close kin to rev-vdW-DF2, so their agreement shows little. RPBE has no dispersion, so it binds large fragments too weakly, to the slab and to each other. A star marks what is adsorbed. Energies are electronic, with no zero-point energy unless they say so. PET-MAD ran with D3 dispersion. The slab is Al32Ru32, with its lowest 32 atoms held, in a cell of 1.01 nm² by 22.5 Å, with a dipole correction. Its k-mesh is 2×2 shifted for structures and 3×3 for energies, which are extrapolated from a Gaussian smearing of 0.2 eV. Each energy had a search for lower electronic states. rev-vdW-DF2's also tested for a magnet, and the other methods have spin only where it found one. Each layer is the lowest that was found with every copy whole and touching the slab, and with no atom of the slab over about 1.8 Å from its site. It has to repeat with the cell, so an order that doesn't fit is missed. Copies may not come within bonding distance, of about 1.25 single bonds, except by metal, Si or B atoms, or as bare P. Nothing here tests a layer against breaking up, or against a compound of the film.", "known_errors": ["Against 9 binding energies of H, O and small molecules on Ru, Rh and Ir, derived from measurements, the mean absolute error was 0.33 eV (29% of the mean size) in rev-vdW-DF2, 0.49 (43%) in r²SCAN+rVV10, 0.33 (29%) in optB88-vdW and 0.29 (25%) in RPBE. In rev-vdW-DF2, all of them were too strong. RPBE's error is mostly that of NH₃ and two alkanes, which it binds too weakly or not at all. In rev-vdW-DF2, 7 differences between them of over 0.2 eV (0.61 on average) were 25% off, and 100% had the right sign. So rev-vdW-DF2 missed our pass mark (0.2 eV and 25%, with differences under 50% off and 85% right in sign). Trends between faces are barely tested. No measured case had a halogen, a precursor or a large ligand, or was on Mo or a compound.", "Against the 7 densest layers seen in vacuum on Ru and Rh, the mean absolute error was 0.10 of a layer (17% of the mean size) in rev-vdW-DF2, 0.14 (23%) in r²SCAN+rVV10, 0.10 (17%) in optB88-vdW and 0.08 (14%) in RPBE. Ours end where one more molecule binds by under 30 kT, partly at assumed temperatures, and Cl's and Br's were 56% and 31% too dense in rev-vdW-DF2, though slow sticking may limit the measured ones. Against 2 measured falls of binding with coverage on Ru, the mean absolute error was 0.18 eV (41% of the mean size) in rev-vdW-DF2, 0.15 (34%) in r²SCAN+rVV10, 0.18 (40%) in optB88-vdW and 0.07 (16%) in RPBE. So rev-vdW-DF2 met our pass mark (20% in the layers, and 0.2 eV and 50% in the falls). No measured case was of a large ligand, or on Mo or a compound.", "For 42 random fragments and faces, a search twice as long from another seed differed by 0.010 eV a copy on average over 216 counts (4% of their mean change with coverage), and 0.24 at worst, where no atom of the slab had moved by over 0.8 Å. Where one had, it was 0.037 eV a copy on average over 69 counts (11% of their mean change with coverage), and 0.23 at worst.", "In 54 random cases with no spin in the narrower cells, VASP's r²SCAN+rVV10 gave the changes in a copy's mean energy with coverage within 0.011 eV of this program's on average (2.4% of their mean size), and 0.05 eV at worst."], "search": "At each count the learned potential PET-MAD began 64 to 96 relaxations, of ordered and random arrangements and of changes to the lowest. Another learned potential also ranked the lowest, with short anneals. DFT relaxed up to 4 of each count, and a lower one may exist.", "reaction": "PH3(g) → P* + 1.5 H2(g)", "how_to_read": "A further copy's energy is the mean for those added since the row before. Structures have z from the clean slab's highest atom. Only the last listed copy vibrates, with everything else still, and it needn't be a typical one.", "clean_face_in_rev-vdW-DF2": {"sides_Å": [[10.37, 0.0], [-3.46, 9.77]], "repeats_of_its_smallest_cell": 8, "work_function_eV": 4.91, "highest_atoms_Å": "Al 6.91 6.11 -2.12; Al 1.73 6.11 -2.12; Al 5.18 3.67 -2.12; Al 8.64 1.22 -2.12; Al 0.00 3.67 -2.12; Al 3.46 1.22 -2.12; Al 3.46 8.55 -2.12; Al -1.73 8.55 -2.12; Ru 4.32 6.11 -2.13; Ru -0.86 6.11 -2.13; Ru 2.59 3.67 -2.13; Ru 6.05 1.22 -2.13; Ru 7.78 3.67 -2.13; Ru 0.86 1.22 -2.13; Ru 0.86 8.55 -2.13; Ru 6.05 8.55 -2.13; Al 5.18 7.33 0.00; Al 0.00 7.33 0.00; Al 3.46 4.89 0.00; Al 6.91 2.44 0.00; Al -1.72 4.88 0.00; Al 1.73 2.44 0.00; Al 5.18 0.00 0.00; Al 0.00 0.00 0.00; Ru 6.05 4.89 -0.03; Ru 0.87 4.89 -0.03; Ru 4.32 2.44 -0.03; Ru 7.78 0.00 -0.03; Ru -0.86 2.44 -0.03; Ru 2.59 0.00 -0.03; Ru 2.59 7.33 -0.03; Ru -2.59 7.33 -0.03"}, "layers": [{"copies": 1, "per_nm²": 1.0, "each_further_copy_eV": {"rev-vdW-DF2": -2.03, "r²SCAN+rVV10": -2.21, "optB88-vdW": -1.94, "RPBE": -1.62, "range": "0.59 eV, 30% of their mean size (0.27 eV without RPBE)", "signs": "agree"}, "in_rev-vdW-DF2": {"copies_by_their_bonds": {"P to 2 Al and 2 Ru": 1}, "bonds_to_the_slab_Å": {"P–Al": "2.70", "P–Ru": "2.21"}, "mean_bader_charge_e": -0.38, "work_function_eV": 4.96, "largest_move_of_a_slab_atom_Å": 0.11, "the_last_copy's_wavenumbers_cm-1": "126 310 354", "structure_Å": "P 6.91 6.11 1.62"}}, {"copies": 4, "per_nm²": 3.9, "each_further_copy_eV": {"rev-vdW-DF2": -2.07, "r²SCAN+rVV10": -2.23, "optB88-vdW": -1.98, "RPBE": -1.65, "range": "0.58 eV, 29% of their mean size (0.25 eV without RPBE)", "signs": "agree"}, "mean_of_all_copies_eV": {"rev-vdW-DF2": -2.06, "r²SCAN+rVV10": -2.22, "optB88-vdW": -1.97, "RPBE": -1.64}, "in_rev-vdW-DF2": {"copies_by_their_bonds": {"P to 2 Al and 2 Ru": 4}, "bonds_to_the_slab_Å": {"P–Al": "2.71", "P–Ru": "2.23"}, "to_the_nearest_other_copy_Å": "4.23", "mean_bader_charge_e": -0.37, "work_function_eV": 5.12, "largest_move_of_a_slab_atom_Å": 0.1, "the_last_copy's_wavenumbers_cm-1": "127 300 350", "structure_Å": "P 8.64 1.22 1.65; P 1.73 6.11 1.65; P -1.73 8.55 1.65; P 5.18 3.66 1.65"}}, {"copies": 6, "per_nm²": 5.9, "each_further_copy_eV": {"rev-vdW-DF2": -1.08, "r²SCAN+rVV10": -1.07, "optB88-vdW": -1.0, "RPBE": -0.66, "range": "0.42 eV, 44% of their mean size (0.08 eV without RPBE)", "signs": "agree"}, "mean_of_all_copies_eV": {"rev-vdW-DF2": -1.73, "r²SCAN+rVV10": -1.84, "optB88-vdW": -1.65, "RPBE": -1.31}, "in_rev-vdW-DF2": {"copies_by_their_bonds": {"P to 2 Al and 2 Ru": 4, "P to 1 Al and 2 Ru": 2}, "bonds_to_the_slab_Å": {"P–Al": "2.40 to 2.77", "P–Ru": "2.21 to 2.41"}, "to_the_nearest_other_copy_Å": "2.40 to 3.28", "contacts_of_bonding_length_between_copies": {"P–P": 1}, "mean_bader_charge_e": -0.31, "work_function_eV": 5.24, "largest_move_of_a_slab_atom_Å": 0.23, "the_last_copy_is_bonded": "P to 2 Al and 2 Ru", "the_last_copy's_wavenumbers_cm-1": "99 287 351", "structure_Å": "P 1.66 5.97 1.74; P 5.10 3.54 1.74; P 6.17 6.64 1.85; P 4.21 8.02 1.85; P -1.64 8.68 1.74; P 8.75 1.33 1.74"}}, {"copies": 8, "per_nm²": 7.9, "each_further_copy_eV": {"rev-vdW-DF2": -1.03, "r²SCAN+rVV10": -0.99, "optB88-vdW": -0.94, "RPBE": -0.62, "range": "0.41 eV, 46% of their mean size (0.09 eV without RPBE)", "signs": "agree"}, "mean_of_all_copies_eV": {"rev-vdW-DF2": -1.56, "r²SCAN+rVV10": -1.62, "optB88-vdW": -1.47, "RPBE": -1.14}, "in_rev-vdW-DF2": {"copies_by_their_bonds": {"P to 1 Al and 2 Ru": 6, "P to 2 Al and 2 Ru": 2}, "bonds_to_the_slab_Å": {"P–Al": "2.37 to 2.90", "P–Ru": "2.26 to 2.43"}, "to_the_nearest_other_copy_Å": "2.34 to 3.22", "contacts_of_bonding_length_between_copies": {"P–P": 3}, "mean_bader_charge_e": -0.32, "work_function_eV": 5.34, "largest_move_of_a_slab_atom_Å": 0.27, "the_last_copy_is_bonded": "P to 2 Al and 2 Ru", "the_last_copy's_wavenumbers_cm-1": "76 278 336", "structure_Å": "P 0.93 6.59 1.82; P 7.92 1.81 1.82; P 0.77 3.12 1.79; P 2.68 1.77 1.79; P 6.86 6.15 1.86; P 5.90 3.07 1.82; P -0.93 8.07 1.82; P 3.51 8.51 1.86"}}, {"copies": 10, "per_nm²": 9.9, "each_further_copy_eV": {"rev-vdW-DF2": -0.92, "r²SCAN+rVV10": -0.88, "optB88-vdW": -0.81, "RPBE": -0.51, "range": "0.41 eV, 53% of their mean size (0.11 eV without RPBE)", "signs": "agree"}, "mean_of_all_copies_eV": {"rev-vdW-DF2": -1.43, "r²SCAN+rVV10": -1.48, "optB88-vdW": -1.34, "RPBE": -1.02}, "in_rev-vdW-DF2": {"copies_by_their_bonds": {"P to 1 Al and 2 Ru": 8, "P to 2 Al and 2 Ru": 2}, "bonds_to_the_slab_Å": {"P–Al": "2.41 to 2.75", "P–Ru": "2.32 to 2.65"}, "to_the_nearest_other_copy_Å": "2.35 to 2.46", "contacts_of_bonding_length_between_copies": {"P–P": 6}, "mean_bader_charge_e": -0.3, "work_function_eV": 5.47, "largest_move_of_a_slab_atom_Å": 0.33, "the_last_copy_is_bonded": "P to 1 Al and 2 Ru", "the_last_copy's_wavenumbers_cm-1": "149 264 304", "structure_Å": "P 3.16 8.67 1.96; P 0.69 3.10 1.88; P 2.70 1.68 1.88; P 7.12 5.87 1.96; P 4.49 4.23 1.88; P -1.43 8.44 1.96; P -0.91 6.14 1.87; P 6.10 1.19 1.87; P 2.49 5.65 1.88; P 8.43 1.46 1.96"}}, {"copies": 12, "per_nm²": 11.8, "each_further_copy_eV": {"rev-vdW-DF2": -0.51, "r²SCAN+rVV10": -0.51, "optB88-vdW": -0.42, "RPBE": 0.02, "range": "0.53 eV, 145% of their mean size (0.09 eV without RPBE)", "signs": "too near zero to tell"}, "mean_of_all_copies_eV": {"rev-vdW-DF2": -1.28, "r²SCAN+rVV10": -1.31, "optB88-vdW": -1.19, "RPBE": -0.84}, "in_rev-vdW-DF2": {"copies_by_their_bonds": {"P to 1 Al and 2 Ru": 9, "P to 2 Al and 2 Ru": 2, "P to 1 Ru": 1}, "bonds_to_the_slab_Å": {"P–Al": "2.40 to 2.94", "P–Ru": "2.29 to 2.65"}, "to_the_nearest_other_copy_Å": "2.10 to 2.63", "contacts_of_bonding_length_between_copies": {"P–P": 8}, "mean_bader_charge_e": -0.27, "work_function_eV": 5.1, "largest_move_of_a_slab_atom_Å": 0.34, "the_last_copy_is_bonded": "P to 2 Al and 2 Ru", "the_last_copy's_wavenumbers_cm-1": "195 225 247", "structure_Å": "P 5.18 3.69 1.97; P 2.54 1.72 2.04; P -0.81 4.18 1.87; P -1.24 8.14 1.90; P 7.72 1.69 2.03; P 7.56 5.74 1.91; P 3.71 8.35 1.99; P 1.00 6.77 1.88; P 9.60 0.71 2.06; P 4.34 0.65 2.02; P 1.26 4.66 2.54; P 4.36 6.09 1.86"}}, {"copies": 14, "per_nm²": 13.8, "each_further_copy_eV": {"rev-vdW-DF2": -0.23, "r²SCAN+rVV10": -0.17, "optB88-vdW": -0.08, "RPBE": 0.21, "range": "0.44 eV, 255% of their mean size (0.15 eV without RPBE)", "signs": "differ, but only by RPBE's"}, "mean_of_all_copies_eV": {"rev-vdW-DF2": -1.13, "r²SCAN+rVV10": -1.15, "optB88-vdW": -1.03, "RPBE": -0.69}, "in_rev-vdW-DF2": {"copies_by_their_bonds": {"P to 1 Al and 2 Ru": 8, "P to 2 Al and 2 Ru": 3, "P to 1 Ru": 2, "P to 2 Al and 1 Ru": 1}, "bonds_to_the_slab_Å": {"P–Al": "2.39 to 2.80", "P–Ru": "2.37 to 2.75"}, "to_the_nearest_other_copy_Å": "2.23 to 2.41", "contacts_of_bonding_length_between_copies": {"P–P": 12}, "mean_bader_charge_e": -0.26, "work_function_eV": 5.01, "largest_move_of_a_slab_atom_Å": 0.34, "the_last_copy_is_bonded": "P to 2 Al and 1 Ru", "the_last_copy's_wavenumbers_cm-1": "200 203 248", "structure_Å": "P 7.59 5.64 1.97; P 2.41 5.86 2.16; P 0.46 3.11 2.16; P 7.10 7.81 2.42; P 2.65 3.62 1.96; P 2.53 9.04 1.87; P 7.87 1.93 1.87; P 0.81 0.92 1.86; P 4.58 6.26 1.86; P 5.81 3.17 1.99; P 4.13 0.80 1.99; P 4.57 9.60 2.56; P -1.06 8.07 1.97; P -0.41 5.79 2.16"}}, {"copies": 16, "per_nm²": 15.8, "each_further_copy_eV": {"rev-vdW-DF2": 0.45, "r²SCAN+rVV10": 0.66, "optB88-vdW": 0.66, "RPBE": 0.91, "range": "0.46 eV, 69% of their mean size (0.21 eV without RPBE)", "signs": "agree"}, "mean_of_all_copies_eV": {"rev-vdW-DF2": -0.93, "r²SCAN+rVV10": -0.93, "optB88-vdW": -0.82, "RPBE": -0.49}, "in_rev-vdW-DF2": {"copies_by_their_bonds": {"P to 1 Al and 2 Ru": 6, "P to 1 Al and 1 Ru": 6, "P to 1 Ru": 2, "P to 2 Al and 2 Ru": 2}, "bonds_to_the_slab_Å": {"P–Al": "2.48 to 2.88", "P–Ru": "2.35 to 2.72"}, "to_the_nearest_other_copy_Å": "2.22 to 2.31", "contacts_of_bonding_length_between_copies": {"P–P": 18}, "mean_bader_charge_e": -0.19, "work_function_eV": 4.87, "largest_move_of_a_slab_atom_Å": 0.39, "the_last_copy_is_bonded": "P to 1 Al and 2 Ru", "the_last_copy's_wavenumbers_cm-1": "235 300 341", "structure_Å": "P 5.77 3.21 1.94; P 0.63 2.43 2.33; P 9.00 0.83 1.98; P 6.84 0.40 2.41; P -0.12 5.33 2.24; P 5.11 5.29 2.41; P 3.92 0.91 2.06; P -1.10 7.32 2.33; P 2.62 3.54 1.88; P 6.82 8.73 2.30; P 1.61 0.44 2.24; P 2.19 5.80 2.06; P 4.05 8.10 1.94; P 0.89 8.42 1.88; P 8.55 3.84 2.30; P 7.27 5.72 1.98"}}, {"copies": 17, "per_nm²": 16.8, "each_further_copy_eV": {"rev-vdW-DF2": 0.91, "r²SCAN+rVV10": 0.84, "optB88-vdW": 0.94, "RPBE": 1.26, "range": "0.42 eV, 43% of their mean size (0.10 eV without RPBE)", "signs": "agree"}, "mean_of_all_copies_eV": {"rev-vdW-DF2": -0.82, "r²SCAN+rVV10": -0.82, "optB88-vdW": -0.71, "RPBE": -0.39}, "in_rev-vdW-DF2": {"copies_by_their_bonds": {"P to 1 Al and 2 Ru": 6, "P to 1 Al and 1 Ru": 6, "P to 1 Ru": 3, "P to 2 Al and 2 Ru": 1, "P to 2 Al and 1 Ru": 1}, "bonds_to_the_slab_Å": {"P–Al": "2.42 to 2.96", "P–Ru": "2.29 to 2.73"}, "to_the_nearest_other_copy_Å": "2.19 to 2.30", "contacts_of_bonding_length_between_copies": {"P–P": 24}, "mean_bader_charge_e": -0.16, "work_function_eV": 4.69, "largest_move_of_a_slab_atom_Å": 0.44, "the_last_copy_is_bonded": "P to 1 Al and 2 Ru", "the_last_copy's_wavenumbers_cm-1": "271 312 402", "structure_Å": "P 4.83 4.41 1.91; P -0.45 4.10 1.98; P -1.66 6.04 2.20; P 3.63 6.18 2.39; P 7.01 4.57 2.18; P 1.82 4.78 2.60; P 8.00 2.59 2.40; P 4.45 2.54 3.04; P 6.11 1.41 1.82; P 10.23 1.11 2.32; P 2.64 1.66 2.08; P 6.41 7.48 2.50; P 0.90 6.68 1.95; P -0.25 9.34 2.55; P 5.21 9.30 2.14; P 2.96 8.94 2.14; P -2.32 8.97 1.94"}}, {"copies": 18, "per_nm²": 17.8, "each_further_copy_eV": {"rev-vdW-DF2": 1.63, "r²SCAN+rVV10": 1.81, "optB88-vdW": 1.83, "RPBE": 1.99, "range": "0.36 eV, 20% of their mean size (0.20 eV without RPBE)", "signs": "agree"}, "mean_of_all_copies_eV": {"rev-vdW-DF2": -0.69, "r²SCAN+rVV10": -0.68, "optB88-vdW": -0.57, "RPBE": -0.26}, "in_rev-vdW-DF2": {"copies_by_their_bonds": {"P to 1 Ru": 6, "P to 1 Al and 2 Ru": 6, "P to 1 Al and 1 Ru": 5, "P to 2 Al and 2 Ru": 1}, "bonds_to_the_slab_Å": {"P–Al": "2.38 to 2.92", "P–Ru": "2.27 to 2.82"}, "to_the_nearest_other_copy_Å": "2.17 to 2.39", "contacts_of_bonding_length_between_copies": {"P–P": 31}, "mean_bader_charge_e": -0.17, "work_function_eV": 4.56, "largest_move_of_a_slab_atom_Å": 0.55, "the_last_copy_is_bonded": "P to 1 Al and 2 Ru", "the_last_copy's_wavenumbers_cm-1": "268 329 384", "structure_Å": "P 5.71 4.34 2.66; P 0.81 3.60 1.96; P -0.63 6.07 1.69; P 5.21 6.42 2.31; P 7.86 4.82 2.19; P 2.45 5.47 1.87; P 9.06 3.00 2.88; P 4.01 2.96 2.86; P 5.20 1.15 2.32; P 10.35 0.96 2.39; P 7.46 1.57 2.16; P 2.31 1.74 1.96; P 7.34 6.94 2.82; P 1.21 7.35 2.44; P -0.14 9.39 2.45; P 5.00 9.44 2.67; P 2.95 8.72 1.91; P -2.26 8.92 1.90"}}], "denser_layers": "The search stopped once further copies bound over 3.5 eV more weakly than a lone one on PET-MAD. Beyond 17 in the cell further copies bind over 3.5 eV more weakly than a lone one in rev-vdW-DF2, so those rows are forced packings. A real layer may saturate well before that.", "lower_structures": ["In rev-vdW-DF2, with 17 in the cell, a start in which a copy rose out of contact with the slab ended 0.49 eV a cell lower, so that layer is at best metastable.", "In rev-vdW-DF2, with 18 in the cell, a start in which a copy rose out of contact with the slab ended 2.67 eV a cell lower, so that layer is at best metastable."], "whether_the_methods_agree_on_further_copies": {"margin_eV": 0.05, "on_each_member's_sign": {"agree": 8, "disagree": 1, "too_close_to_tell": 1}, "on_each_pair's_order": {"agree": 43, "disagree": 0, "too_close_to_tell": 2}}, "run_times": ["a search for a fragment's layers with the learned potential PET-MAD (82 atoms): 2,024 s on 16 vCPUs (Intel Xeon).", "anneals by molecular dynamics, and relaxations with a learned potential, and not DFT, 10 runs (65 to 82 atoms): 89 to 159 s each on one shared H100.", "relaxations with a learned potential, and not DFT, 10 runs (65 to 82 atoms): 1 to 2 s each on one shared H100.", "rev-vdW-DF2 relaxation of a slab in our DFT code, 38 runs (64 to 82 atoms): 22 to 509 s each on 16 vCPUs (AMD EPYC, Intel Xeon).", "rev-vdW-DF2 single point on a slab in our DFT code, with a search for lower electronic states, 12 runs (64 to 82 atoms): 40 to 566 s each on 16 vCPUs (AMD EPYC, Intel Xeon).", "r²SCAN+rVV10 single point on a slab in our DFT code, with a search for lower electronic states, 11 runs (64 to 82 atoms): 60 to 273 s each on 16 vCPUs (AMD EPYC, Intel Xeon).", "optB88-vdW single point on a slab in our DFT code, with a search for lower electronic states, 11 runs (64 to 82 atoms): 24 to 117 s each on 16 vCPUs (AMD EPYC, Intel Xeon).", "RPBE single point on a slab in our DFT code, with a search for lower electronic states, 11 runs (64 to 82 atoms): 17 to 129 s each on 16 vCPUs (AMD EPYC, Intel Xeon).", "rev-vdW-DF2 force constants of an adsorbate by finite differences in our DFT code, 10 runs (65 to 82 atoms): 44 to 503 s each on 16 vCPUs (AMD EPYC, Intel Xeon)."]}